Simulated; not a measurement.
{"formula": "Cs3K2HgF9", "space_group": "P-3m1", "property": "effective masses", "method": {"name": "r²SCAN without spin–orbit coupling or phonons, as the bare bands' conductivity masses, averaged over each edge's carriers at 300 K", "program": "The DFT code and BoltzTraP2 26.3.1"}, "notes": ["A carrier's mass is the harmonic mean over directions.", "The distance to the next band is the least at one k-point, among the states within 0.1 eV of the edge.", "A density-of-states mass is that of one band with both spins which would hold as many carriers.", "Spin–orbit coupling on its heavy atoms can change the masses markedly.", "The moments are held in their order, which a real crystal may have lost at 300 K. Another order, even of nearly the same energy, can halve or double a heavy mass.", "Coordinates of k are in the reciprocal axes of the conventional cell.", "The remaining notes are on the crystal's structure and ground state.", "r²SCAN can choose the wrong magnetic order, or give one to a crystal that really has none."], "caution": "Some of these results are doubtful; see the notes after them.", "values": {"electron_mass_mₑ": 13, "electron_masses_by_direction_mₑ": {"in the ab plane": 13, "along c": 14}, "electron_density_of_states_mass_mₑ": 14, "effective_density_of_conduction_states_at_300_K_per_cm3": 1.3e+21, "conduction_bottom_at": "near k = (0, 0.33, 0.33)", "distance_to_the_next_conduction_band_of_its_spin_eV": 0.0, "distance_to_the_conduction_bottom_of_the_other_spin_eV": 4.64, "hole_mass_mₑ": 11, "hole_masses_by_direction_mₑ": {"in the ab plane": 9.0, "along c": 23}, "hole_density_of_states_mass_mₑ": 9.6, "effective_density_of_valence_states_at_300_K_per_cm3": 7.5e+20, "valence_top_at": "Γ", "distance_to_the_next_valence_band_of_its_spin_eV": 0.0, "distance_to_the_valence_top_of_the_other_spin_eV": 0.1}, "structure": {"cell": {"a": 6.743, "c": 8.212}, "sites": [["Cs", "1a", 0, 0, 0], ["Cs", "2d", "1/3", "2/3", 0.2692], ["K", "2d", "1/3", "2/3", 0.8133], ["Hg", "1b", 0, 0, 0.5], ["F", "3e", 0.5, 0, 0], ["F", "6i", 0.1449, 0.8551, 0.6485]], "relaxed_in": "r²SCAN", "starting_structure": "a calculated one from the Alexandria database"}, "ground_state": {"method": "r²SCAN", "program": "dft", "energy_above_hull_meV_per_atom": 18, "magnetic_order": "ferromagnetic"}, "notes_on_the_results": {"notes": ["Two bands of one spin meet at the valence top, to within 5 meV.", "The gap of these bands, 0.24 eV, is well under HSE06's, 1.11, so their edges may be other states than the real ones, or have other shapes.", "The remaining notes are on the crystal's structure and ground state.", "In r²SCAN, a gap as narrow as this crystal's is often half the real one, or less."], "on_the_method": {"known_error": "We have no test on magnets or on bands as narrow as its electrons' and holes', whose masses depend strongly on the functional, and whose real carriers often hop as small polarons."}}, "run_times": {"this_property": ["r²SCAN single point with band energies, 6 runs (15 atoms, 144 k-points, spin-polarised): from 6 s (bands at 22 k-points) to 66 s (bands at 320 k-points) on 16 vCPUs, summing to 3.2 min.", "BoltzTraP2, band interpolation and Boltzmann transport (15 atoms, 20 bands, 153 irreducible k-points): 6 s on 4 vCPUs (Intel Xeon).", "Together these used 52 vCPU-minutes."]}}